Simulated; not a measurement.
{"formula": "Ba3BiSb", "space_group": "P2_1/c", "property": "effective masses", "method": {"name": "r²SCAN+rVV10 without spin–orbit coupling or phonons, as the bare bands' conductivity masses, averaged over each edge's carriers at 300 K", "program": "The DFT code and BoltzTraP2 26.3.1", "known_error": "In our tests against HSE06 with spin–orbit coupling, r²SCAN's mean masses were 8% off for the electrons of 12 semiconductors and 13% off for the holes of nine, which were mostly too light."}, "notes": ["A carrier's mass is the harmonic mean over directions.", "The distance to the next band is the least at one k-point, among the states within 0.1 eV of the edge.", "Spin–orbit coupling on its heavy atoms can change the masses markedly.", "Coordinates of k are in the reciprocal axes of the conventional cell.", "The remaining notes are on the crystal's structure and ground state.", "Without spin–orbit coupling, a narrow gap in r²SCAN+rVV10 of a compound of Sb, Te, Hg or Tl can be too wide as well as too narrow.", "With spin–orbit coupling a gap in r²SCAN+rVV10 is usually too narrow, so it needn't be nearer the real one than the gap without."], "values": {"electron_mass_mₑ": 0.26, "electron_masses_by_direction_mₑ": {"normal to the ab plane": 0.22, "along a": 0.25, "along b": 0.37}, "electron_density_of_states_mass_mₑ": 0.25, "effective_density_of_conduction_states_at_300_K_per_cm3": 3.1e+18, "conduction_bottom_at": "Γ", "distance_to_the_next_conduction_band_eV": 0.2, "hole_mass_mₑ": 2.0, "hole_masses_by_direction_mₑ": {"at 2° from c": 1.2, "along b": 1.9, "at 2° from the normal to the bc plane": 7.2}, "hole_density_of_states_mass_mₑ": 3.6, "effective_density_of_valence_states_at_300_K_per_cm3": 1.7e+20, "valence_top_at": "zone-boundary point k = (0.5, 0, 0)", "distance_to_the_next_valence_band_eV": 0.0}, "structure": {"cell": {"a": 10.126, "b": 9.435, "c": 9.603, "beta": 100.3}, "sites": [["Ba", "4e", 0.0599, 0.011, 0.2216], ["Ba", "4e", 0.2756, 0.111, 0.5883], ["Ba", "4e", 0.3785, 0.7049, 0.4787], ["Bi", "4e", 0.4115, 0.0659, 0.2639], ["Sb", "4e", 0.065, 0.7135, 0.0196]], "relaxed_in": "r²SCAN+rVV10", "starting_structure": "a calculated one from the Alexandria database"}, "ground_state": {"method": "r²SCAN+rVV10", "program": "dft", "energy_above_hull_meV_per_atom": 36, "magnetic_order": "none"}, "run_times": {"this_property": ["r²SCAN+rVV10 single point with band energies, 7 runs (20 atoms, 30 k-points): from 13 s (bands at 1 k-point) to 2.1 min (bands at 320 k-points) on 16 vCPUs, summing to 8.7 min.", "BoltzTraP2, band interpolation and Boltzmann transport (20 atoms, 10 bands, 664 irreducible k-points): 13 s on 4 vCPUs (AMD EPYC).", "Together these used 2.3 vCPU-hours."]}}